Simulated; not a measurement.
{"formula": "Pr3RuI3", "space_group": "P2_1/m", "property": "band gap", "method": {"name": "HSE06, without phonons or spin–orbit coupling", "program": "our DFT code", "known_error": "We have no test on a narrow gap among heavy atoms with 4f electrons in the core, and in our tests on 56 compounds of Tl, Pb or Bi, HSE06 without spin–orbit coupling missed the measured gap by 0.5 eV on average, and was usually too wide."}, "notes": ["In our tests on eight semiconductors of Ru or Ir, HSE06's gaps were 0.3 eV wider than measured on average, and r²SCAN's were the nearer in six.", "Spin–orbit coupling, which is left out, may narrow or close this gap.", "In our tests on 207 iodides, it took 0.2 eV off the gap in the median, and up to 0.5.", "HSE06's band edges were sought on its k-mesh, at points where the ground state's bands lie at or near their edges, and where its own levels pointed to a narrower gap. So a place that symmetry doesn't fix is usually taken from those bands, and is only rough.", "Real 4f levels can lie within the gap, and absorb light below it.", "Coordinates of k are in the reciprocal axes of the conventional cell.", "The remaining notes are on the crystal's structure and ground state.", "Pr is calculated as trivalent, with its 4f electrons held in the core, so their moment and levels are left out. Its PAW file is pslibrary's, regenerated with an added f projector that was set by agreement with VASP.", "The ground state's values with spin–orbit coupling are our DFT code's without it, plus the changes that VASP finds in r²SCAN, since our DFT code can't add it with our PAW files that hold 4f electrons in the core."], "caution": "The crystal's structure or ground state is in some doubt; see the notes after the results.", "values": {"band_gap_eV": 0.17, "gap_type": "indirect", "valence_top_at": "near k = (0.02, 0.24, 0)", "conduction_bottom_at": "near k = (0.1, 0, 0.26)", "least_direct_gap_eV": 0.38, "least_direct_gap_at": "near k = (0.28, 0.27, 0.06)", "band_gap_with_spin_orbit_eV": null}, "structure": {"cell": {"a": 9.205, "b": 4.301, "c": 12.471, "beta": 93.37}, "sites": [["Pr", "2e", 0.1011, 0.25, 0.3883], ["Pr", "2e", 0.1158, 0.25, 0.8336], ["Pr", "2e", 0.6904, 0.25, 0.3816], ["Ru", "2e", 0.1066, 0.25, 0.6195], ["I", "2e", 0.1412, 0.25, 0.1162], ["I", "2e", 0.6032, 0.25, 0.6375], ["I", "2e", 0.6268, 0.25, 0.1206]], "relaxed_in": "r²SCAN+rVV10", "starting_structure": "a calculated one from the Materials Project"}, "ground_state": {"method": "r²SCAN+rVV10", "program": "our DFT code", "energy_above_hull_meV_per_atom": 0, "band_gap_eV": 0.0, "band_gap_with_spin_orbit_eV": 0.0, "magnetic_order_without_4f_moments": "none"}, "notes_on_the_results": {"notes": ["The gap with spin–orbit coupling isn't calculated, since our PAW files with 4f electrons in the core are only scalar-relativistic. The change that VASP finds in the ground state's gap can't stand in for it, since that gap is closed or may be inverted.", "The remaining notes are on the crystal's structure and ground state.", "The ground state's bands, in r²SCAN+rVV10, touch or overlap only slightly, and that functional can close a real gap."]}, "run_times": {"this_property": ["Our DFT code, HSE06 single point with band energies, 4 runs (14 atoms, 30 k-points): from 7.7 min (bands at 12 k-points) to 10 min (bands at 16 k-points) on 32 vCPUs (AMD EPYC), summing to 37 min.", "Our DFT code, HSE06 single point (14 atoms, 30 k-points): 2.4 min on 32 vCPUs (AMD EPYC).", "Together these used 21 vCPU-hours."]}}